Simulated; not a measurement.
{"formula": "Rh5Pt12Ag", "space_group": "C2/m", "property": "electric field gradients and quadrupole couplings", "method": {"name": "r²SCAN", "program": "dft", "known_error": "These runs use the DFT code's usual PAW data, as the ground state did."}, "notes": ["The gradients are for atoms at rest. Vzz is the tensor's principal value of largest size. A site's number counts its element's sites in the structure's order.", "Spin–orbit coupling is left out, which can move the gradients at and beside Pt. In our tests it moved some heavy elements' by next to nothing, and Bi's in Bi₂Se₃ by over half.", "The gradients are those of the magnetic state, whose order, uneven filling of the orbitals or slight distortion can give a site a gradient or an asymmetry that the structure's symmetry forbids. Where it makes a site's atoms differ, the largest is given.", "The remaining notes are on the crystal's structure and ground state.", "The magnetic orders were compared without spin–orbit coupling, which is strong on Rh, and can change which is lowest.", "r²SCAN can give a metal moments that are too large, or that the real one lacks, and can choose the wrong order."], "caution": "Some of these results are doubtful; see the notes after them.", "structure": {"cell": {"a": 14.352, "b": 8.311, "c": 4.806, "beta": 109.19}, "sites": [["Rh", "2a", 0, 0, 0], ["Rh", "4i", 0.1668, 0, 0.8339], ["Rh", "4i", 0.3309, 0, 0.6733], ["Pt", "4g", 0, 0.3324, 0], ["Pt", "4h", 0, 0.1619, 0.5], ["Pt", "8j", 0.166, 0.1655, 0.334], ["Pt", "8j", 0.168, 0.334, 0.8347], ["Ag", "2d", 0, 0.5, 0.5]], "relaxed_in": "r²SCAN", "starting_structure": "a calculated one from the Alexandria database"}, "values": {"sites": {"Rh1": {"Vzz_1e21_V_per_m2": -1.47, "asymmetry": 0.01}, "Rh2": {"Vzz_1e21_V_per_m2": null}, "Rh3": {"Vzz_1e21_V_per_m2": 1.35, "asymmetry": 0.58}, "Pt1": {"Vzz_1e21_V_per_m2": -3.13, "asymmetry": 0.62, "Vzz_axis": "along c"}, "Pt2": {"Vzz_1e21_V_per_m2": -2.32, "asymmetry": 0.76, "Vzz_axis": "along b (along its bonds to Ag and Pt)"}, "Pt3": {"Vzz_1e21_V_per_m2": -1.37, "asymmetry": 0.34, "Vzz_axis": "at 40° to its shortest bond (to Pt)"}, "Pt4": {"Vzz_1e21_V_per_m2": 2.56, "asymmetry": 0.91, "Vzz_axis": "along its bonds to Pt and Rh"}, "Ag": {"Vzz_1e21_V_per_m2": 1.47, "asymmetry": 0.9}}}, "ground_state": {"method": "r²SCAN", "program": "dft", "energy_above_hull_meV_per_atom": 31, "magnetic_order": "ferromagnetic"}, "notes_on_the_results": {"notes": ["In 10²¹ V/m², Vzz comes out as +0.33 (asymmetry 0.61) at Rh2. That isn't given as a value, since it changes much with the k-points.", "At Pt1, a coarser mesh of k-points changes the gradient by 8%.", "At Pt3, a coarser mesh of k-points changes the gradient by 21%.", "At Pt4, a coarser mesh of k-points changes the gradient by 12%.", "By Löwdin's projections in the DFT code, Pt1's d orbitals hold 8.98 electrons, and dxy + dx²−y² − (dxz + dyz)/2 − dz² is −0.10, with z along the axis of Vzz; Pt2's d orbitals hold 8.93 electrons, and dxy + dx²−y² − (dxz + dyz)/2 − dz² is −0.06, with z along the axis of Vzz; Pt4's d orbitals hold 8.94 electrons, and dxy + dx²−y² − (dxz + dyz)/2 − dz² is +0.05, with z along the axis of Vzz. These counts move charge from anions to cations, so they compare only between sites with like neighbours, and to about 0.03 electron. A positive imbalance makes Vzz more positive, but uneven p orbitals, which aren't counted, often outweigh it.", "The gradient at Pt1, Pt2, Pt3 and Pt4 is what is left of large parts that cancel.", "At Rh1, Rh3 and Ag, a coarser mesh of k-points may change the gradient by up to a quarter, or by 0.04 × 10²¹ V/m² where it is small.", "We haven't compared a gradient at Pt1, Pt2, Pt3 and Pt4 with measurement, so the known error doesn't cover it.", "Where the asymmetry is near 1, Vzz's sign and axis say little."]}, "run_times": {"this_property": ["r²SCAN single point with electric field gradients (18 atoms, 704 k-points, spin-polarised): 3.1 min on 16 vCPUs (Intel Xeon).", "r²SCAN single point with electric field gradients on a coarser k-mesh as a check, 3 runs (18 atoms, 324 k-points, spin-polarised): 95 s to 2.9 min each on 16 vCPUs (Intel Xeon), summing to 6.2 min.", "r²SCAN search for the lowest filling of the orbitals with electric field gradients on a coarser k-mesh as a check (18 atoms, 324 k-points, spin-polarised): 5.0 min on 16 vCPUs (Intel Xeon).", "r²SCAN single point (18 atoms, 768 k-points, spin-polarised): 3.9 min on 16 vCPUs (AMD EPYC).", "Together these used 4.8 vCPU-hours."]}}